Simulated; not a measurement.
{"formula": "MnS2", "space_group": "Pa-3", "property": "the elastic constants, and the bulk, shear and Young's moduli", "method": {"name": "small strains, starting from the crystal as relaxed in PBE+U (U = 3.9 eV on Mn)", "program": "our DFT code", "run_in": "PBE+U", "as_run": ["Our DFT code strained the relaxed crystal, in PBE+U."], "in_general": "The cell is strained slightly along each independent direction, its atoms are relaxed, and the elastic constants are read from the stresses, in the ground state's own method and magnetic order. The moduli are Hill's means for a dense polycrystal at 0 K. They say how a perfect crystal gives at first, and nothing of when it yields or breaks. Our DFT code, VASP or ABINIT gives the forces and stresses, and our own scripts fit the constants to them. Outside our DFT code they also relax the atoms, and they correct VASP's stress for its cutoff."}, "notes": ["Our DFT code strained the relaxed crystal, in PBE+U."], "structure": {"cell": {"a": 6.181}, "sites": [["Mn", "4a", 0, 0, 0], ["S", "8c", 0.4017, 0.4017, 0.4017]], "relaxed_in": "PBE+U (U = 3.9 eV on Mn)", "starting_structure": "a measured one from the Crystallography Open Database"}, "values": {"bulk_modulus_in_GPa": 60, "shear_modulus_in_GPa": 32, "Young's_modulus_in_GPa": 81}, "notes_on_the_results": {"notes": ["Elastic constants in GPa (atoms relaxed under strains of about 1%, averaged over magnetic domains): C₁₁ = 104, C₁₂ = 38.0, C₄₄ = 31.4.", "A polycrystal, by Hill's mean: bulk modulus 59.8 GPa, shear modulus 32.0 GPa, Young's modulus 81.4 GPa, Poisson's ratio 0.27."]}, "run_times": {"this_calculation": ["Our DFT code, PBE+U relaxation in a fixed cell for the elastic constants, 7 runs (24 atoms, 48 k-points, spin-polarised): from 13 s (1 step) to 91 s (5 steps) on 16 vCPUs, summing to 5.9 min."]}}